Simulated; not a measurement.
{"formula": "Ga2Cr4O9", "space_group": "P-3c1", "property": "infrared spectrum", "method": {"name": "r²SCAN+U (U = 1 eV on Cr), from the harmonic vibrations at Γ and the Born charges, with those charges from Berry phases, and with the electronic permittivity in HSE06", "program": "dft", "known_error": "In our tests of r²SCAN on 200 measured infrared and Raman lines of 41 crystals, half of the frequencies were within 1.6% and nine in ten within 7%, soft ones worst, but no intensity was compared with a measurement; none of those tests was on a magnet."}, "notes": ["In our tests HSE06's electronic permittivity was 5% below the measured one in MnO, and 7 to 25% below PBEsol+U's in four oxides.", "By symmetry, the optical modes are 7A1g + 15Eg, seen in Raman spectra alone; 7A2u + 14Eu, seen in infrared spectra alone; and 7A1u + 8A2g, seen in neither.", "Only a few kinds of bond are examined in naming a mode's motion, so it may also stretch others.", "The lines are at their harmonic, transverse frequencies. Stability away from Γ wasn't calculated. Intensities are areas, averaged over directions and for a mole of the formula as it's written. A relative one has the largest as 100, and is null where symmetry forbids the line. Brackets give the direction of the field that is absorbed. Only the main shares of the kinetic energy are given.", "The remaining notes are on the crystal's structure and ground state.", "In our tests on oxides, the gap in r²SCAN with a U missed measured ones by 0.5 eV on average, and was about as often too wide as too narrow.", "r²SCAN+U can choose the wrong magnetic order, or give one to a crystal that really has none."], "structure": {"cell": {"a": 4.985, "c": 13.543}, "sites": [["Ga", "4c", 0, 0, 0.1478], ["Cr", "4d", "1/3", "2/3", 0.0139], ["Cr", "4d", "1/3", "2/3", 0.3167], ["O", "6f", 0.3031, 0, 0.25], ["O", "12g", 0.0284, 0.3601, 0.9165]], "relaxed_in": "r²SCAN+U (U = 1 eV on Cr)", "starting_structure": "a calculated one from the Alexandria database"}, "values": {"infrared_active_lines": 21, "strongest_line_cm-1": 526, "its_intensity_km_per_mol": 5027, "total_intensity_km_per_mol": 11684, "highest_polar_longitudinal_frequency_cm-1": 738, "lines": [{"frequency_cm-1": 107, "symmetry": "Eu (⊥ c)", "relative_intensity": 0, "raman_active": false, "kinetic_energy": "Cr 41%, Ga 35%, O 24%"}, {"frequency_cm-1": 122, "symmetry": "Eg", "relative_intensity": null, "raman_active": true, "kinetic_energy": "Ga 39%, Cr 35%, O 26%"}, {"frequency_cm-1": 168, "symmetry": "A2g", "relative_intensity": null, "raman_active": false, "kinetic_energy": "Ga 79%, O 17%"}, {"frequency_cm-1": 186, "symmetry": "A2u (∥ c)", "relative_intensity": 3, "raman_active": false, "kinetic_energy": "Ga 64%, Cr 28%"}, {"frequency_cm-1": 188, "symmetry": "Eg", "relative_intensity": null, "raman_active": true, "kinetic_energy": "Ga 79%"}, {"frequency_cm-1": 192, "symmetry": "A1u", "relative_intensity": null, "raman_active": false, "kinetic_energy": "Cr 65%, O 30%"}, {"frequency_cm-1": 222, "symmetry": "A2g", "relative_intensity": null, "raman_active": false, "kinetic_energy": "Cr 76%"}, {"frequency_cm-1": 230, "symmetry": "Eu (⊥ c)", "relative_intensity": 0, "raman_active": false, "kinetic_energy": "Cr 69%, O 25%"}, {"frequency_cm-1": 234, "symmetry": "A1u", "relative_intensity": null, "raman_active": false, "kinetic_energy": "Ga 75%, Cr 21%"}, {"frequency_cm-1": 235, "symmetry": "A1g", "relative_intensity": null, "raman_active": true, "kinetic_energy": "Ga 50%, Cr 46%"}, {"frequency_cm-1": 260, "symmetry": "Eu (⊥ c)", "relative_intensity": 0, "raman_active": false, "kinetic_energy": "Ga 54%, Cr 37%"}, {"frequency_cm-1": 275, "symmetry": "A1g", "relative_intensity": null, "raman_active": true, "kinetic_energy": "Cr 63%, Ga 29%"}, {"frequency_cm-1": 281, "symmetry": "Eg", "relative_intensity": null, "raman_active": true, "kinetic_energy": "Cr 49%, Ga 40%"}, {"frequency_cm-1": 281, "symmetry": "A2g", "relative_intensity": null, "raman_active": false, "kinetic_energy": "Cr 89%"}, {"frequency_cm-1": 301, "symmetry": "Eu (⊥ c)", "relative_intensity": 12, "raman_active": false, "kinetic_energy": "Ga 61%, Cr 28%"}, {"frequency_cm-1": 306, "symmetry": "Eg", "relative_intensity": null, "raman_active": true, "kinetic_energy": "Cr 55%, O 29%, Ga 16%"}, {"frequency_cm-1": 332, "symmetry": "Eg", "relative_intensity": null, "raman_active": true, "kinetic_energy": "O 71%, Cr 26%"}, {"frequency_cm-1": 336, "symmetry": "Eu (⊥ c)", "relative_intensity": 0, "raman_active": false, "kinetic_energy": "Cr 71%, O 18%"}, {"frequency_cm-1": 337, "symmetry": "A1g", "relative_intensity": null, "raman_active": true, "kinetic_energy": "Cr 67%, O 17%, Ga 16%"}, {"frequency_cm-1": 354, "symmetry": "A2u (∥ c)", "relative_intensity": 0, "raman_active": false, "kinetic_energy": "Cr 78%, O 20%"}, {"frequency_cm-1": 362, "symmetry": "Eg", "relative_intensity": null, "raman_active": true, "kinetic_energy": "Cr 76%, O 19%"}, {"frequency_cm-1": 366, "symmetry": "Eu (⊥ c)", "relative_intensity": 2, "raman_active": false, "kinetic_energy": "O 83%, Cr 17%"}, {"frequency_cm-1": 371, "symmetry": "Eg", "relative_intensity": null, "raman_active": true, "kinetic_energy": "Cr 61%, O 31%"}, {"frequency_cm-1": 378, "symmetry": "A2u (∥ c)", "relative_intensity": 21, "raman_active": false, "kinetic_energy": "O 83%"}, {"frequency_cm-1": 394, "symmetry": "A2g", "relative_intensity": null, "raman_active": false, "kinetic_energy": "O 87%"}, {"frequency_cm-1": 397, "symmetry": "A1u", "relative_intensity": null, "raman_active": false, "kinetic_energy": "Cr 71%, Ga 18%"}, {"frequency_cm-1": 398, "symmetry": "Eg", "relative_intensity": null, "raman_active": true, "kinetic_energy": "O 69%, Cr 29%"}, {"frequency_cm-1": 409, "symmetry": "Eg", "relative_intensity": null, "raman_active": true, "kinetic_energy": "O 77%, Cr 21%"}, {"frequency_cm-1": 435, "symmetry": "Eu (⊥ c)", "relative_intensity": 6, "raman_active": false, "kinetic_energy": "O 82%, Cr 17%"}, {"frequency_cm-1": 436, "symmetry": "Eu (⊥ c)", "relative_intensity": 2, "raman_active": false, "kinetic_energy": "O 87%"}, {"frequency_cm-1": 440, "symmetry": "A2u (∥ c)", "relative_intensity": 4, "raman_active": false, "kinetic_energy": "O 85%"}, {"frequency_cm-1": 448, "symmetry": "A1u", "relative_intensity": null, "raman_active": false, "kinetic_energy": "O 80%, Cr 19%"}, {"frequency_cm-1": 455, "symmetry": "A1g", "relative_intensity": null, "raman_active": true, "kinetic_energy": "O 86%", "motion": "stretches Cr–O"}, {"frequency_cm-1": 458, "symmetry": "A2g", "relative_intensity": null, "raman_active": false, "kinetic_energy": "O 96%"}, {"frequency_cm-1": 471, "symmetry": "Eg", "relative_intensity": null, "raman_active": true, "kinetic_energy": "O 86%", "motion": "stretches Ga–O and Cr–O"}, {"frequency_cm-1": 475, "symmetry": "Eu (⊥ c)", "relative_intensity": 4, "raman_active": false, "kinetic_energy": "O 88%", "motion": "stretches Ga–O and Cr–O"}, {"frequency_cm-1": 514, "symmetry": "A2u (∥ c)", "relative_intensity": 52, "raman_active": false, "kinetic_energy": "O 88%", "motion": "stretches Cr–O"}, {"frequency_cm-1": 519, "symmetry": "Eg", "relative_intensity": null, "raman_active": true, "kinetic_energy": "O 95%", "motion": "stretches Cr–O"}, {"frequency_cm-1": 521, "symmetry": "Eg", "relative_intensity": null, "raman_active": true, "kinetic_energy": "O 92%", "motion": "stretches Cr–O"}, {"frequency_cm-1": 524, "symmetry": "Eu (⊥ c)", "relative_intensity": 12, "raman_active": false, "kinetic_energy": "O 77%, Cr 22%", "motion": "stretches Cr–O"}, {"frequency_cm-1": 526, "symmetry": "Eu (⊥ c)", "relative_intensity": 100, "raman_active": false, "kinetic_energy": "O 77%, Cr 23%", "motion": "stretches Cr–O"}, {"frequency_cm-1": 565, "symmetry": "A1g", "relative_intensity": null, "raman_active": true, "kinetic_energy": "O 93%", "motion": "stretches Cr–O"}, {"frequency_cm-1": 575, "symmetry": "Eg", "relative_intensity": null, "raman_active": true, "kinetic_energy": "O 94%", "motion": "stretches Cr–O"}, {"frequency_cm-1": 580, "symmetry": "Eu (⊥ c)", "relative_intensity": 10, "raman_active": false, "kinetic_energy": "O 95%", "motion": "stretches Cr–O"}, {"frequency_cm-1": 584, "symmetry": "A2g", "relative_intensity": null, "raman_active": false, "kinetic_energy": "O 95%", "motion": "stretches Cr–O"}, {"frequency_cm-1": 590, "symmetry": "A1u", "relative_intensity": null, "raman_active": false, "kinetic_energy": "O 95%", "motion": "stretches Cr–O and Ga–O"}, {"frequency_cm-1": 604, "symmetry": "Eg", "relative_intensity": null, "raman_active": true, "kinetic_energy": "O 95%", "motion": "stretches Cr–O and Ga–O"}, {"frequency_cm-1": 606, "symmetry": "Eu (⊥ c)", "relative_intensity": 0, "raman_active": false, "kinetic_energy": "O 97%", "motion": "stretches Cr–O and Ga–O"}, {"frequency_cm-1": 609, "symmetry": "A1g", "relative_intensity": null, "raman_active": true, "kinetic_energy": "O 98%", "motion": "stretches Cr–O and Ga–O"}, {"frequency_cm-1": 621, "symmetry": "A2u (∥ c)", "relative_intensity": 0, "raman_active": false, "kinetic_energy": "O 99%", "motion": "stretches Cr–O"}, {"frequency_cm-1": 626, "symmetry": "Eu (⊥ c)", "relative_intensity": 0, "raman_active": false, "kinetic_energy": "O 97%", "motion": "stretches Cr–O"}, {"frequency_cm-1": 626, "symmetry": "Eg", "relative_intensity": null, "raman_active": true, "kinetic_energy": "O 96%", "motion": "stretches Cr–O"}, {"frequency_cm-1": 628, "symmetry": "A1u", "relative_intensity": null, "raman_active": false, "kinetic_energy": "O 100%", "motion": "stretches Cr–O"}, {"frequency_cm-1": 683, "symmetry": "A2g", "relative_intensity": null, "raman_active": false, "kinetic_energy": "O 100%", "motion": "stretches Cr–O and Ga–O"}, {"frequency_cm-1": 694, "symmetry": "A1g", "relative_intensity": null, "raman_active": true, "kinetic_energy": "O 94%", "motion": "stretches Cr–O and Ga–O"}, {"frequency_cm-1": 695, "symmetry": "A2u (∥ c)", "relative_intensity": 0, "raman_active": false, "kinetic_energy": "O 89%", "motion": "stretches Cr–O"}, {"frequency_cm-1": 698, "symmetry": "A2g", "relative_intensity": null, "raman_active": false, "kinetic_energy": "O 80%", "motion": "stretches Cr–O"}, {"frequency_cm-1": 713, "symmetry": "A1u", "relative_intensity": null, "raman_active": false, "kinetic_energy": "O 80%, Cr 18%", "motion": "stretches Cr–O"}]}, "ground_state": {"method": "r²SCAN+U", "program": "dft", "energy_above_hull_meV_per_atom": 17, "magnetic_order": "antiferromagnetic"}, "notes_on_the_results": {"notes": ["The Born charges, as means over directions and each element's atoms, are 3.51 for Ga, 3.12 for Cr and −2.17 for O. A line's dipole needn't follow from the mean Born charges, since their principal values run from −3.07 to −1.28 for O."]}, "run_times": {"this_property": ["r²SCAN+U finite-difference Γ-point phonons with their ground state (30 atoms, 72 k-points, spin-polarised): 20 min on 16 vCPUs (Intel Xeon).", "r²SCAN+U single point with Berry-phase polarisation, 16 runs (30 atoms, 108 k-points, spin-polarised): 31 s to 2.2 min each on 16 vCPUs, summing to 23 min.", "HSE06 single point (30 atoms, 36 k-points, spin-polarised): 47 s on 16 vCPUs (AMD EPYC).", "HSE06 DFPT permittivity and Born charges with their ground state (30 atoms, 36 k-points, further k-points of its own for the field's response, spin-polarised): 13 min on 32 vCPUs (Intel Xeon).", "Together these used 18 vCPU-hours."]}}